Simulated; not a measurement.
{"formula": "LiCl", "space_group": "P6_3mc", "property": "refractive index and optical absorption", "method": {"name": "r²SCAN by independent particles, moved to HSE06's gap, without excitons, local fields, phonons or spin–orbit coupling", "program": "dft", "known_error": "In our tests on 54 crystals with direct gaps over 1.2 eV, it missed the refractive index measured below the gap by 3% on average, while Abbe numbers were about a quarter too high, and absorption near the edge was often only half the measured."}, "notes": ["The onsets rest on HSE06's gap, which is too narrow in such halides, and leave out excitons, which lower a real edge and so take back part of that error. In our tests on five, that gap lay from 1.5 eV under the measured edge of absorption to 0.3 above it.", "The remaining notes are on the crystal's structure and ground state.", "The gap of a halide in r²SCAN is typically 25 to 35% too narrow, by our tests."], "values": {"refractive_index_at_long_wavelengths": 1.58, "electronic_permittivity": 2.49, "refractive_index_at_589_nm": 1.59, "refractive_index_at_589_nm_by_polarisation": {"across c": 1.59, "along c": 1.6}, "birefringence_at_long_wavelengths": 0.004, "birefringence_at_589_nm": 0.004, "abbe_number": 53, "onset_of_direct_absorption_at_1_per_μm_eV": 7.4, "onset_above_band_gap_eV": 0.05, "onset_of_direct_absorption_at_10_per_μm_eV": 7.91, "direct_absorption_at_589_nm_per_μm": 0, "efficiency_of_an_ideal_solar_cell_0.5_μm_thick_by_direct_absorption_percent": 0.0}, "measured": ["Measured on LiCl (Fm-3m): electronic permittivity 2.78.", "Measured on LiCl (NaCl structure, Fm-3m): electronic permittivity 2.75 (290 K).", "Measured on LiCl (NaCl type, Fm-3m): refractive index 1.662 (at 589 nm, 291 K).", "Measured on LiCl (Fm-3m): refractive index 1.662 (at 589.3 nm, immersion method).", "Measured on LiCl (rocksalt, Fm-3m): refractive index 1.66 (single crystal)."], "structure": {"cell": {"a": 3.895, "c": 6.227}, "sites": [["Li", "2b", "1/3", "2/3", 0], ["Cl", "2b", "1/3", "2/3", 0.3811]], "relaxed_in": "r²SCAN", "starting_structure": "a calculated one from the Materials Cloud three-dimensional crystals database, as copied in the data set Massive Atomic Diversity"}, "ground_state": {"method": "r²SCAN", "program": "dft", "energy_above_hull_meV_per_atom": 0, "magnetic_order": "none"}, "notes_on_the_results": {"notes": ["Every transition is moved up by 0.67 eV, which makes the least direct gap 7.35 eV, as in HSE06. That is also its band gap.", "The transition across r²SCAN's least direct gap, at Γ, is allowed: its Kane energy 2|p|²/m is 2.93 eV, as a mean over polarisations (0.00 across c and 8.8 along c). Another strong transition lies only 0.08 eV higher, and isn't counted.", "Some polarisation reaches 1 per μm at 7.36 eV, and at 7.44 eV all of them do, a spread of 0.08 eV. By axis, it is first reached at 7.44 eV across c and 7.36 eV along c.", "Up to 14 eV, the mean ε₂, smoothed, has peaks of 4.2 at 9.7 eV and 5.9 at 12.2 eV."]}, "run_times": {"this_property": ["HSE06 single point with band energies (4 atoms, 75 k-points, bands at 3 k-points): 6 s on 16 vCPUs (AMD EPYC).", "r²SCAN single point with independent-particle optics, 2 runs (4 atoms, 245 k-points): 4 s (1 k-point for the optics, 12 empty bands) and 18 s (19 empty bands) on 4 vCPUs (AMD EPYC).", "Together these used 3.1 vCPU-minutes."]}}